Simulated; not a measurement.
{"formula": "Cs3NdDy2Te6", "space_group": "C2/m", "property": "band gap", "method": {"name": "HSE06, without phonons or spin–orbit coupling, but for the values that name the coupling", "program": "our DFT code", "known_error": "In our tests on six semiconductors with 4f electrons in the core, HSE06's gap was narrower than the measured one, mostly an edge of absorption, by 0.35 eV on average and by up to 0.6."}, "notes": ["HSE06's band edges were sought on its k-mesh, at points where the ground state's bands lie at or near their edges, and where its own levels pointed to a narrower gap. So a place that symmetry doesn't fix is usually taken from those bands, and is only rough.", "Real 4f levels can lie within the gap, and absorb light below it.", "Coordinates of k are in the reciprocal axes of the conventional cell.", "The remaining notes are on the crystal's structure and ground state.", "Nd and Dy are calculated as trivalent, with their 4f electrons held in the core, so those moments and levels are left out. Their PAW files are pslibrary's, regenerated with an added f projector that was set by agreement with VASP.", "The ground state's values with spin–orbit coupling are our DFT code's without it, plus the changes that VASP finds in r²SCAN, since our DFT code can't add it with our PAW files that hold 4f electrons in the core."], "caution": "The crystal's structure or ground state is in some doubt; see the notes after the results.", "values": {"band_gap_eV": 1.88, "gap_type": "indirect", "valence_top_at": "Γ", "conduction_bottom_at": "zone-boundary point k = (0, 1, 0)", "least_direct_gap_eV": 2.49, "least_direct_gap_at": "near k = (0.51, 0.31, −0.45)", "band_gap_with_spin_orbit_eV": 1.58, "least_direct_gap_with_spin_orbit_eV": 2.36}, "structure": {"cell": {"a": 7.854, "b": 13.604, "c": 9.243, "beta": 106.46}, "sites": [["Cs", "2a", 0, 0, 0], ["Cs", "4g", 0, 0.3363, 0], ["Nd", "2d", 0, 0.5, 0.5], ["Dy", "4h", 0, 0.167, 0.5], ["Te", "4i", 0.2228, 0, 0.6922], ["Te", "8j", 0.2352, 0.3294, 0.6936]], "relaxed_in": "r²SCAN+rVV10", "starting_structure": "a calculated one from the Alexandria database"}, "ground_state": {"method": "r²SCAN+rVV10", "program": "our DFT code", "energy_above_hull_meV_per_atom": 3, "band_gap_eV": 1.5, "band_gap_with_spin_orbit_eV": 1.21, "magnetic_order_without_4f_moments": "none"}, "notes_on_the_results": {"notes": ["The gap with spin–orbit coupling is HSE06's, less the 0.30 eV that the coupling takes from the gap in VASP's r²SCAN on this structure. That is only an estimate, and may be too wide, since VASP's band edges weren't searched for. The least direct gap with it is estimated in the same way. The coupling can't be added in our DFT code, since our PAW files with 4f electrons in the core are only scalar-relativistic.", "The remaining notes are on the crystal's structure and ground state.", "The ground state's band edges weren't searched for again with spin–orbit coupling, so its gap with that may be too wide."]}, "run_times": {"this_property": ["Our DFT code, HSE06 single point with band energies (12 atoms, 3×3×3 k-mesh, bands at 8 k-points): 3.2 min on 16 vCPUs (AMD EPYC)."]}}